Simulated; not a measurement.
{"series": "Scattering at Ru(0001), with about 8 annealed adsorbed atoms on each nm²", "what_changes": "the element", "about": "These values are gathered from the members' own records, and the series may have further members that aren't given here. A pair of members is compared in the methods that have both. The methods disagree on it if two put it in opposite orders, each by more than any stated margin, and it's otherwise too close to tell if one is within that margin. Signs are counted likewise. A percentage is null where the mean size is within the margin. Agreement between methods doesn't show that they're right.", "quantities": [{"quantity": "drift_lost", "methods_and_checks": ["Plane-wave PAW DFT in the DFT code gave the probabilities with which the face reflects each Bloch state at the Fermi level of a half-infinite crystal into each other one. Boltzmann's equation then gave what that costs a current along the face, with the crystal's own band velocities and one mean free path for all states. Nothing is fitted. Structures were relaxed in r²SCAN (with rVV10 under a sheet), in cells about 1 nm wide, but for steps and ordered layers. A learned potential first relaxed any defects and roughness, and annealed or melted any cover that was laid at random, which may have ordered. All methods share those structures. Faces and their endings were chosen by their geometry, and not by their energies. drift_lost is 0 for a face that keeps every electron's velocity along it, and 1 for a diffuse one, and it passes 1 where electrons are turned back. One minus it is the specularity that gives a thick film the same resistivity under Fuchs' boundary condition on this crystal's own Fermi surface. That isn't the one that the free-electron formula would fit, nor the share that keeps its wavevector. The added resistivity times the thickness is for one such face on a film that is much thicker than the mean free path, and doesn't depend on that path. Both are means over the current's directions in the face, unless one is named. A point defect's cross-section is the rise in drift_lost over the flat bare face's, times the area for each defect. The atoms are frozen. Left out are roughness on scales beyond the cell, any conduction by surface states or by a covering layer itself, collisions while an electron lingers at the face, and a thin film's own quantised bands. This method missed its lab check. The main method differed from 14 measured rises in resistivity of thin single-crystal films, of 6 elemental metals, by a factor of 1.8 on average (all too low), with a guessed roughness or cover and the other face diffuse. In the one magnet it was over fourfold too low. It differed from 12 measured effects of covering or roughening a face by a factor of 2.0 on average, and on differences between one metal's covers did hardly better than predicting none. Nearly all of those measurements are from one laboratory. No compound has a firm check. Earlier calculations of scattering at faces missed too. For adsorbates in eight small cells, a cutoff of 570 eV, a thicker slab and a denser self-consistent mesh each moved drift_lost by at most 1.5%, four times the summed k-points by at most 3% (but one bare face's by 7%), and a deeper and finer relaxation by at most 6%. Cells 1.5 times as wide moved it by at most 3% for four rough faces and by +13% for an oxidised one, and raised four lone adsorbates' cross-sections by 0 to 23%. A smearing of 0.2 eV can itself change a face's reflections. Quantum wave packets, in tight-binding models fitted to DFT, were run on wide unrelaxed films 4 to 10 nm thick, with a lifetime of 15 fs. Their rise over the bulk's resistivity was the following multiple of this model's for the same finite film: 1.07 to 1.4 for rough Cu(111) and Cu(100), 1.4 to 1.6 for rough Rh(111), 1.6 to 2.4 for rough Mo(100), 0.8 to 0.9 for flat Cu(111), 1.2 to 1.3 for flat Rh(111), and 1.6 to 1.9 for flat Mo(100). On flat Cu(100) they gave a rise of 2 to 4%, where this model gives under 0.5%."], "members": [{"member": "flat and bare", "r²SCAN": 0.035, "PBEsol": 0.034, "LAK": 0.035}, {"member": "about 8 C atoms on each nm², laid at random and annealed", "r²SCAN": 0.81, "PBEsol": 0.812, "LAK": 0.802}, {"member": "about 8 F atoms on each nm², laid at random and annealed", "r²SCAN": 0.492, "PBEsol": 0.495, "LAK": 0.495}, {"member": "about 8 H atoms on each nm², laid at random and annealed", "r²SCAN": 0.269, "PBEsol": 0.264, "LAK": 0.277}, {"member": "about 8 N atoms on each nm², laid at random and annealed", "r²SCAN": 0.794, "PBEsol": 0.801, "LAK": 0.784}, {"member": "about 8 O atoms on each nm², laid at random and annealed", "r²SCAN": 0.791, "PBEsol": 0.796, "LAK": 0.779}, {"member": "about 8 Ti atoms on each nm², laid at random and annealed", "note": "The added atoms have gathered into chains, islands or strips, which may join their own images. The two samples have the same energy within 5 meV, and are probably one ordered structure, so their mean isn't one over disorder.", "r²SCAN": 0.75, "PBEsol": 0.74, "LAK": 0.745}], "agreement": {"margin": 0.02, "all methods": {"on_each_member's_sign": {"agree": 7, "disagree": 0}, "on_each_pair's_order": {"agree": 18, "disagree": 0, "too_close_to_tell": 3}}, "PBEsol against r²SCAN": {"on_each_member's_sign": {"agree": 7, "disagree": 0}, "on_each_pair's_order": {"agree": 18, "disagree": 0, "too_close_to_tell": 3}, "mean_difference": 0.000143, "mean_absolute_difference_as_percent_of_the_mean_size": 0.8, "mean_absolute_difference_in_changes_between_members_as_percent_of_their_mean_size": 2.0}, "LAK against r²SCAN": {"on_each_member's_sign": {"agree": 7, "disagree": 0}, "on_each_pair's_order": {"agree": 18, "disagree": 0, "too_close_to_tell": 3}, "mean_difference": -0.00343, "mean_absolute_difference_as_percent_of_the_mean_size": 1.2, "mean_absolute_difference_in_changes_between_members_as_percent_of_their_mean_size": 2.6}}}]}